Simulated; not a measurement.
{"formula": "KC2O4N5·2H2O", "space_group": "P1", "property": "band gap under pressure", "method": {"name": "r²SCAN+rVV10, from cells of slightly less and more volume with the shape and atoms relaxed, at 0 K", "program": "dft", "known_error": "In our tests of r²SCAN on nine mostly stiff crystals without moments, the gap's dE/d ln V was on average 1.0 eV from the measured one and its dE/dP 7 meV per GPa, though a soft crystal's error per GPa can be many times that."}, "notes": ["Its molecules, chains or layers are only weakly bound to one another, so the modulus, and any slope per GPa, is rough.", "The remaining notes are on the crystal's structure and ground state.", "The gap in r²SCAN+rVV10 is typically 20 to 30% too narrow, by our tests."], "structure": {"cell": {"a": 4.475, "b": 6.217, "c": 7.6, "alpha": 94.8, "beta": 91.28, "gamma": 109.81}, "sites": [["K", "1a", 0.0115, 0.001, -0.0052], ["C", "1a", 0.2289, 0.4633, 0.5825], ["C", "1a", 0.3474, 0.2075, 0.4546], ["O", "1a", 0.0223, 0.7379, 0.6755], ["O", "1a", 0.3469, 0.6608, 0.8569], ["O", "1a", 0.4399, 0.9403, 0.2613], ["O", "1a", 0.6482, 0.2554, 0.9384], ["O", "1a", 0.6278, 0.981, 0.5328], ["O", "1a", 0.7825, 0.6288, 0.1847], ["N", "1a", 0.1016, 0.4383, 0.4171], ["N", "1a", 0.1804, 0.2698, 0.3326], ["N", "1a", 0.1977, 0.6321, 0.7145], ["N", "1a", 0.3865, 0.323, 0.6139], ["N", "1a", 0.4805, 0.0309, 0.4144], ["H", "1a", 0.5791, 0.2913, 0.8253], ["H", "1a", 0.6236, 0.6829, 0.2381], ["H", "1a", 0.6792, 0.3919, 0.021], ["H", "1a", 0.8896, 0.5809, 0.2802]], "relaxed_in": "r²SCAN+rVV10", "starting_structure": "a calculated one from the Materials Cloud three-dimensional crystals database, as copied in the data set Massive Atomic Diversity"}, "values": {"gap_slope_with_pressure_meV_per_GPa": -78.4, "gap_slope_with_log_volume_eV": 1.23, "least_direct_gap_slope_with_log_volume_eV": 1.25, "hydrostatic_bulk_modulus_GPa": 15.7}, "ground_state": {"method": "r²SCAN+rVV10", "program": "dft", "energy_above_hull_meV_per_atom": 482, "band_gap_eV": 2.93, "magnetic_order": "none"}, "notes_on_the_results": {"notes": ["With 2% less and more volume (steps of 0.02 in ln V), and the shape and atoms relaxed, the pressure changes by +0.34 and −0.29 GPa, which is a bulk modulus of 15.7 GPa. Each 1% of volume changes a by 0.10%, b by 0.15% and c by 0.72%, and the angles too.", "The r²SCAN+rVV10 gap changes by −27 meV when squeezed and by +22 meV when stretched, so dE/d ln V is 1.23 eV and dE/dP is −78.4 meV per GPa.", "The least direct gap changes by −27 meV when squeezed and by +23 meV when stretched, so its dE/d ln V is 1.25 eV and its dE/dP is −79.6 meV per GPa."]}, "run_times": {"this_property": ["r²SCAN+rVV10 relaxation in a fixed cell, 11 runs (18 atoms, 216 k-points): from 15 s (5 steps) to 1.8 min (8 steps) on 16 vCPUs, summing to 11 min.", "r²SCAN+rVV10 single point with band energies, 3 runs (18 atoms, 60 k-points, bands at 55 k-points): 11 s each on 16 vCPUs (Intel Xeon), summing to 33 s.", "Together these used 3.1 vCPU-hours."]}}